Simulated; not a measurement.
{"formula": "C10H14N8O5", "space_group": "Pmmn", "property": "orbital make-up of the electronic states", "method": {"name": "r²SCAN+rVV10, with Löwdin's projections of the states", "program": "our DFT code", "known_error": "In our tests on 61 crystals, our DFT code and VASP agreed within 0.05 eV on a centre and 1 point on a share nine times in ten, but another choice of orbitals often changes a share by 10 to 60% of itself, and typically moves a centre by 0.1 eV, or by 0.3 for an early metal's d and 0.7 for a metal's p."}, "notes": ["Our DFT code projects the states on free atoms' orbitals, made orthogonal by Löwdin's method, and our own script averages over energy, so counts and shares are approximate.", "A shell's centre is the mean energy of the middle 80% of its filled states, over all its element's atoms, and its marks are the means around their 10% and 90% points. Its count includes its share of the bonds, so a formally empty shell has one too.", "Energies are from the valence-band top, and states are counted down to −12 eV. A shell may have gaps between its marks, so its centre is a mean and needn't be a level. Weight in a distant band can pull a mark far out, and the centre too.", "The shares of the highest filled and the lowest empty state are means over any states that are degenerate with them. Those within 0.3 eV can differ, since a flatter band nearby can outweigh that state.", "The rest of the states lies in shells that aren't named, such as most elements' outer s, or in no orbital, as between the atoms.", "The remaining notes are on the crystal's structure and ground state.", "In a crystal of molecules, the gap in r²SCAN+rVV10 was typically 35 to 45% narrower than by G₀W₀ in our tests."], "caution": "Some of these results are doubtful; see the notes after them.", "structure": {"origin_choice": 2, "cell": {"a": 10.173, "b": 11.912, "c": 4.895}, "sites": [["C", "4e", 0.25, 0.0163, 0.088], ["C", "4e", 0.25, 0.5921, 0.9069], ["C", "4f", 0.579, 0.25, 0.1309], ["C", "8g", 0.0648, 0.591, 0.1914], ["H", "4e", 0.25, 0.0941, 0.9714], ["H", "4e", 0.25, 0.5758, 0.687], ["H", "4f", 0.0274, 0.25, 0.1017], ["H", "4f", 0.1748, 0.25, 0.5519], ["H", "4f", 0.5999, 0.25, 0.3501], ["H", "8g", 0.1032, 0.057, 0.4015], ["O", "2a", 0.25, 0.25, 0.4305], ["O", "8g", 0.0384, 0.1223, 0.7002], ["N", "8g", 0.1297, 0.6481, -0.0119], ["N", "8g", 0.1313, 0.4955, 0.2462]], "relaxed_in": "r²SCAN+rVV10", "starting_structure": "a measured one from the Crystallography Open Database"}, "values": {"filled_shells": {"C 2p": {"electrons_per_atom": 2.2, "centre_eV": -6.28, "lower_mark_eV": -9.8, "upper_mark_eV": -3.9}, "H 1s": {"electrons_per_atom": 0.6, "centre_eV": -6.28, "lower_mark_eV": -9.8, "upper_mark_eV": -2.5}, "O 2p": {"electrons_per_atom": 4.8, "centre_eV": -3.1, "lower_mark_eV": -6.9, "upper_mark_eV": -1.0}, "N 2p": {"electrons_per_atom": 3.6, "centre_eV": -4.86, "lower_mark_eV": -10.1, "upper_mark_eV": -0.4}}, "shares_within_0.3_eV_of_the_valence_band_top_percent": {"N 2p": 82, "O 2p": 11, "H 1s": 3, "C 2p": 2, "the rest": 2}, "shares_within_0.3_eV_of_the_conduction_band_bottom_percent": {"C 2p": 44, "O 2p": 14, "N 2p": 12, "H 1s": 9, "the rest": 21}, "shares_of_the_highest_filled_state_percent": {"N 2p": 76, "O 2p": 11, "H 1s": 8, "C 2p": 4, "the rest": 1}, "shares_of_the_lowest_empty_state_percent": {"C 2p": 38, "N 2p": 14, "O 2p": 12, "H 1s": 8, "the rest": 29}}, "ground_state": {"method": "r²SCAN+rVV10", "program": "our DFT code", "energy_above_hull_meV_per_atom": 114, "magnetic_order": "none"}, "notes_on_the_results": {"notes": ["What a shell has below the lowest energy that is counted, as in the 2s bands of N, O and F, is left out, so its count can be short. That limit may run through a band here, so the marks and centres of N 2p may depend on it.", "The remaining notes are on the crystal's structure and ground state.", "Its volume ends 5% smaller than in the measured structure from which it began. The calculation leaves out thermal and zero-point expansion."]}, "run_times": {"this_property": ["Our DFT code, r²SCAN+rVV10 single point with density of states (74 atoms, 45 k-points, 360-point k-mesh for the density of states): 83 s on 16 vCPUs (AMD EPYC)."]}}